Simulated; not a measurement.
{"formula": "CsCo2P6O18", "space_group": "C2/m", "property": "orbital make-up of the electronic states", "method": {"name": "r²SCAN+U (U = 2.3 eV on Co), with Löwdin's projections of the states", "program": "our DFT code", "known_error": "In our tests on eleven compounds of Cr to Ni, VASP's U, which acts on other orbitals than our DFT code's, gave the d states 1 to 9 points more of the valence edge, in one made the lowest empty state another band's, and moved the d states' centre up by up to 0.4 eV and the anion's p down by up to 0.6 in the five where those were compared, while another choice of orbitals often changes a share by 10 to 60% of itself."}, "notes": ["Our DFT code projects the states on free atoms' orbitals, made orthogonal by Löwdin's method, and our own script averages over energy, so counts and shares are approximate.", "A shell's centre is the mean energy of the middle 80% of its filled states, over all its element's atoms, and its marks are the means around their 10% and 90% points. Its count includes its share of the bonds, so a formally empty shell has one too.", "Energies are from the Fermi level, and states are counted down to −12 eV, or −17 for Cs 5p. A shell may have gaps between its marks, so its centre is a mean and needn't be a level. Weight in a distant band can pull a mark far out, and the centre too.", "The U lowers the filled states of the shell that it acts on and raises the empty ones, so these figures depend on its size.", "Densities of states are of both spins, and are converged to about 5%, except beside narrow peaks and in dips. Those at the Fermi level are averaged over about 0.1 eV, so beside a steep edge they take in its tail.", "The empty d shell of Cs isn't projected on, though those of Ca, Sr and Ba are. So the other atoms' figures take in part of that weight, and can read up to about a fifth higher than they would beside one of those three.", "The rest of the states lies in shells that aren't named, such as most elements' outer s, or in no orbital, as between the atoms. Most metals' empty p shells aren't projected on, so their neighbours' counts and shares take in part of that weight.", "These states are calculated without spin–orbit coupling, which would split Cs 5p.", "The remaining notes are on the crystal's structure and ground state.", "r²SCAN+U can choose the wrong magnetic order, or give one to a crystal that really has none."], "caution": "Some of these results are doubtful; see the notes after them.", "values": {"filled_shells": {"Cs 5p": {"electrons_per_atom": 6.0, "centre_eV": -7.01, "lower_mark_eV": -7.2, "upper_mark_eV": -6.5}, "Co 3d": {"electrons_per_atom": 6.9, "centre_eV": -4.04, "lower_mark_eV": -6.9, "upper_mark_eV": -1.0}, "P 3p": {"electrons_per_atom": 1.0, "centre_eV": -6.61, "lower_mark_eV": -10.4, "upper_mark_eV": -2.9}, "O 2p": {"electrons_per_atom": 4.9, "centre_eV": -4.09, "lower_mark_eV": -7.8, "upper_mark_eV": -1.8}}, "states_at_the_fermi_level_per_eV_per_atom": 0.21, "mean_states_per_eV_per_atom_in_ranges_from_the_fermi_level": {"−1.5 to 0 eV": 0.17, "−0.3 to 0 eV": 0.12, "0 to 0.3 eV": 0.12, "0 to 1.5 eV": 0.025}, "shares_at_the_fermi_level_percent": {"Co 3d": 76, "O 2p": 22, "P 3p": 1, "the rest": 1}, "states_at_the_fermi_level_per_eV_per_atom_of_its_element": {"Co 3d": 2.19, "P 3p": 0.008, "O 2p": 0.072}}, "structure": {"cell": {"a": 12.808, "b": 12.694, "c": 5.1, "beta": 110.95}, "sites": [["Cs", "2a", 0, 0, 0], ["Co", "4f", 0.25, 0.25, 0.5], ["P", "4h", 0, 0.2524, 0.5], ["P", "8j", 0.1664, 0.3815, 0.9323], ["O", "4i", 0.3644, 0, 0.1614], ["O", "8j", 0.0486, 0.3294, 0.7613], ["O", "8j", 0.0925, 0.1915, 0.458], ["O", "8j", 0.1869, 0.3704, 0.2372], ["O", "8j", 0.2449, 0.1552, 0.1736]], "relaxed_in": "r²SCAN+U (U = 2.3 eV on Co)", "starting_structure": "a guess, made by putting other elements into another crystal's structure, and relaxing or resizing it with learned potentials"}, "ground_state": {"method": "r²SCAN+U", "program": "our DFT code", "energy_above_hull_meV_per_atom": 0, "magnetic_order": "antiferromagnetic", "kind_of_order_is_decided_in_this_method": false}, "notes_on_the_results": {"notes": ["What a shell has below the lowest energy that is counted, as in the 2s bands of N, O and F, is left out, so its count can be short. That limit may run through a band here, so the marks and centres of P 3p may depend on it.", "Within 1.5 eV of the Fermi level the density of states, per eV and atom and averaged over about 0.1 eV, is highest (0.81) at −1.30 eV. It stays above half of that from −1.43 to −1.18 eV. Within 1.5 eV of the Fermi level it is lowest (0.000) at +1.20 eV.", "The remaining notes are on the crystal's structure and ground state.", "The electrons with a U may settle in several states, and this is the lowest that a search found in this cell.", "The ground state's Fermi level lies about 0.2 eV above a gap of about 1.0 eV, with 1 electron between them for every 27 atoms, and about 0.1 eV below a gap of about 2.2 eV, with 1 hole between them for every 27 atoms. A functional without exact exchange, or a high symmetry, can spread out a carrier that the real crystal traps.", "The crystal comes out as a metal with its U, which suits insulators: a U favours moments, and an order of charges or orbitals that would open a gap can be missed."]}, "run_times": {"this_property": ["Our DFT code, r²SCAN+U single point with density of states (27 atoms, 128 k-points, 896-point k-mesh for the density of states, spin-polarised): 8.2 min on 16 vCPUs (Intel Xeon)."]}}